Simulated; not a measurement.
{"formula": "Hf3ZrO8", "space_group": "P1", "property": "point defect", "of": {"defect": "Al on Hf's site", "site": ["Hf", "1a", 0, 0, 0]}, "method": {"name": "HSE06 supercell at one k-point, with the atoms held where r²SCAN left them after a search in PBEsol, and corrected for its size", "program": "VASP 6.6.1, with our DFT code for the band gap and the permittivities, and pydefect 0.10.1 for the correction", "known_error": "Only two deep acceptors' levels were checked, which were 0.06 and 0.13 eV deeper than measured."}, "notes": ["This Al has no valence electron left to give once the defect's charge is −1, so at +1 the further holes are on the host's atoms, some of which may have formed a new bond. Only the nearest neighbours are listed, so longer bonds may be left out.", "The remaining notes are on the crystal's structure and ground state.", "The gap in r²SCAN is typically 20 to 30% too narrow, by our tests."], "caution": "Some of these results are doubtful; see the notes after them.", "values": {"host_band_gap_eV": 5.78, "stable_charges": [1, -1], "transition_levels": [{"charges": "+1/-1", "above_valence_band_eV": 1.24, "below_conduction_band_eV": 4.54}]}, "structure": {"cell": {"a": 5.041, "b": 5.069, "c": 5.256, "alpha": 90.09, "beta": 90.01, "gamma": 90.15}, "sites": [["Hf", "1a", 0, 0, 0], ["Hf", "1a", 0, 0.5007, 0.4353], ["Hf", "1a", 0.5346, 0.5004, 0.9356], ["Zr", "1a", 0.5329, 0.0008, 0.4989], ["O", "1a", 0.1954, 0.1417, 0.3358], ["O", "1a", 0.2008, 0.6429, 0.1035], ["O", "1a", 0.3369, 0.1406, 0.8374], ["O", "1a", 0.3373, 0.6371, 0.6027], ["O", "1a", 0.7301, 0.2514, 0.1981], ["O", "1a", 0.7312, 0.7498, 0.2353], ["O", "1a", 0.8069, 0.2504, 0.7001], ["O", "1a", 0.8076, 0.7491, 0.7367]], "relaxed_in": "r²SCAN", "starting_structure": "an ordered model of a disordered alloy, made by putting other elements into a structure from the Materials Project or the Crystallography Open Database and relaxing it with the learned potential PET-OMat"}, "ground_state": {"method": "r²SCAN", "program": "our DFT code", "energy_above_hull_meV_per_atom": 20, "magnetic_order": "none"}, "repeats": [{"of": "the study of a defect in HSE06", "report": ["Our DFT code repeated one HSE06 run for each charge that counts, on the structure that was picked from VASP's runs, with its own PAW files. Counting from the valence-band top, it has (+1/−1) at 1.28 eV (1.24 eV). VASP's values are in brackets. The gap, the step from the supercell's k-point to the true valence-band top and the permittivity weren't repeated. Our DFT code's orbitals weren't examined, so VASP's runs decide which states count."], "run_times": {"this_calculation": ["Our DFT code, HSE06 single point, 4 runs (96 atoms, 1 k-point): from 1.7 min (charged cell) to 3.6 min (spin-polarised) on 16 vCPUs (AMD EPYC), summing to 8.8 min.", "pydefect, finite-size charge corrections, 2 runs: 2 to 3 s each on 4 vCPUs (AMD EPYC).", "Our DFT code, r²SCAN single point with band energies (12 atoms, 128 k-points, bands at 26 k-points): 20 s on 4 vCPUs (AMD EPYC).", "Together these used 2.4 vCPU-hours."]}}], "notes_on_the_results": {"notes": ["Charges from +1 to −1 were calculated, in a supercell of 96 atoms whose images lie 10.5 Å apart. There, at one mean-value k-point, away from Γ, VASP relaxed ten defect structures with PBEsol, and then, with r²SCAN, the best at each charge that the defect held. A relaxation stops, often at its first step in the second functional, once it is predicted to gain under 4 meV more in the first or 8 meV in the second, and that gain is counted. One that runs out of steps may have up to 50 meV left. The size correction (after Kumagai and Oba) uses a static permittivity of 20 to 25 by axis. Of three sites it is on the one that is lowest at a charge of −1, by 0.02 and 0.02 eV in PBEsol. Its other charges were started only there, and on another site its levels may differ.", "VASP then ran HSE06 on three of the defect's structures and on the perfect cell, with the atoms held. Those are the states that were stable in r²SCAN or might become so, and the hybrid hasn't tested any other charge. The valence-band top is the perfect cell's highest level, moved by r²SCAN's step from its k-point to the true top, and the gap of 5.8 eV is HSE06's by our DFT code. These values leave out spin–orbit coupling, which narrows the ground state's gap by 0.03 eV.", "As the Fermi level rises through the gap, the defect's charge goes from +1 to −1. (+1/−1) lies 1.24 eV above the valence-band top and 4.54 eV below the conduction-band bottom. It takes more than one electron at once (negative U), and there the charge 0 lies 0.24 eV higher.", "Counting from the valence-band top, the study from r²SCAN's energies, in the same gap, has (+1/−1) at 1.09 eV.", "At a charge of −1, it has 6 O at 1.92 to 2.13 Å, where Hf had 7 O at 2.03 to 2.25 Å, and lies 0.3 Å off the site. At a charge of +1, it has 6 O at 1.83 to 2.22 Å, where Hf had 7 O at 2.03 to 2.25 Å, and lies 0.4 Å off the site, and one O atom has moved 1.0 Å off its site.", "At a charge of +1, HSE06 leaves a force of 1.1 eV/Å, net of any in the perfect cell, on an atom, so that state might gain up to some tenths of an eV by relaxing.", "HSE06 often makes so wide a gap too narrow, by a few tenths of an eV or, in the widest, by over 2 eV, so levels may lie further from one edge or both than is given, and one just inside the true gap may be missed."]}, "run_times": {"this_property": ["Our DFT code, r²SCAN single point (12 atoms, 90 k-points): 11 s on 4 vCPUs (AMD EPYC).", "Our DFT code, HSE06 single point with band energies (12 atoms, 36 k-points, bands at 2 k-points): 37 s on 16 vCPUs (AMD EPYC).", "Our DFT code, r²SCAN single point with band energies (12 atoms, 128 k-points, bands at 4 k-points): 13 s on 4 vCPUs (AMD EPYC).", "Our DFT code, r²SCAN DFPT Γ-point phonons, permittivity and Born charges with their ground state (12 atoms, 90 k-points, 90-point k-mesh for the density and further k-points of its own for the field's response): 76 s on 16 vCPUs (Intel Xeon).", "pydefect, finite-size charge corrections, 11 runs: 2 to 3 s each on 4 vCPUs (AMD EPYC), summing to 28 s.", "Its runs, timed or not, include those on the perfect crystal, and the semilocal search for the defect's structures."]}}